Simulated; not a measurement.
{"formula": "SrSi7P10", "space_group": "P1", "property": "point defect", "of": {"defect": "C on P's site", "site": ["P", "1a", 0.3508, 0.4269, 0.2509]}, "method": {"name": "HSE06 supercell at one k-point, with the atoms held where r²SCAN left them after a search in PBEsol, and corrected for its size", "program": "VASP 6.6.1, with our DFT code for the band gap and the permittivities, and pydefect 0.10.1 for the correction", "known_error": "Only two deep acceptors' levels were checked, which were 0.06 and 0.13 eV deeper than measured; it binds localised holes less deeply than our study in r²SCAN, by up to 2 eV in the widest gaps."}, "notes": ["Only the nearest neighbours are listed, so longer bonds may be left out."], "caution": "Some of these results are doubtful; see the notes after them.", "structure": {"cell": {"a": 6.185, "b": 8.095, "c": 8.193, "alpha": 106.77, "beta": 99.14, "gamma": 105.19}, "sites": [["Sr", "1a", -0.0001, 0.0031, 0.0009], ["Si", "1a", 0.0431, 0.8233, 0.4481], ["Si", "1a", 0.2342, 0.5837, 0.0865], ["Si", "1a", 0.4197, 0.2963, 0.7406], ["Si", "1a", 0.4875, 0.6384, 0.5226], ["Si", "1a", 0.5702, 0.0096, 0.363], ["Si", "1a", 0.6662, 0.3803, 0.1713], ["Si", "1a", 0.9501, 0.4617, 0.6196], ["P", "1a", 0.1027, 0.3513, 0.8182], ["P", "1a", 0.2136, 0.7252, 0.6468], ["P", "1a", 0.28, 0.092, 0.4569], ["P", "1a", 0.3508, 0.4269, 0.2509], ["P", "1a", 0.443, 0.8462, 0.081], ["P", "1a", 0.5452, 0.1608, 0.9139], ["P", "1a", 0.6722, 0.5546, 0.7285], ["P", "1a", 0.7579, 0.9046, 0.5586], ["P", "1a", 0.8392, 0.2518, 0.3473], ["P", "1a", 0.9161, 0.6389, 0.1644]], "relaxed_in": "r²SCAN", "starting_structure": "a calculated one from the Open Quantum Materials Database"}, "values": {"host_band_gap_eV": 1.36, "stable_charges": [0, -1], "further_charges_may_be_stable": true, "transition_levels": [{"charges": "0/-1", "above_valence_band_eV": 0.21, "below_conduction_band_eV": 1.15}]}, "ground_state": {"method": "r²SCAN", "program": "our DFT code", "energy_above_hull_meV_per_atom": 0, "magnetic_order": "none"}, "notes_on_the_results": {"notes": ["Charges from +1 to −1 were calculated, in a supercell of 54 atoms whose images lie 9.5 Å apart. There, at one mean-value k-point, away from Γ, VASP relaxed nine defect structures with PBEsol, and then, with r²SCAN, the best at each charge that the defect held. A relaxation stops, often at its first step in the second functional, once it is predicted to gain under 4 meV more in the first or 8 meV in the second, and that gain is counted. One that runs out of steps may have up to 50 meV left. The size correction (after Kumagai and Oba) uses a static permittivity of 14.8 to 19.0 by axis. Of three sites it is on the one that is lowest at a charge of −1, by 0.22 and 1.29 eV in PBEsol. Its other charges were started only there, and on another site its levels may differ. Of the ten sites that P has, only three were calculated.", "VASP then ran HSE06 on four of the defect's structures and on the perfect cell, with the atoms held. Those are the states that were stable in r²SCAN or might become so, and the hybrid hasn't tested any other charge. The valence-band top is the perfect cell's highest level, moved by r²SCAN's step from its k-point to the true top, and the gap of 1.4 eV is HSE06's by our DFT code.", "As the Fermi level rises through the gap, the defect's charge goes from 0 to −1. (0/−1) lies 0.21 eV above the valence-band top and 1.15 eV below the conduction-band bottom. No positive state was found to be stable in the gap (but no starting structure put a second hole into the first one's distortion).", "Counting from the valence-band top, the study from r²SCAN's energies, in the same gap, has (0/−1) at 0.22 eV. That study's energy at a charge of 0 isn't plain r²SCAN's, whose self-interaction tends to spread a carrier. The trapped hole's energy is taken from its orbital, as calculated in the same structure without that carrier.", "At a charge of −1, it has 3 Si at 1.84 Å, where P had 3 Si at 2.25 Å, and lies 0.4 Å off the site. At a charge of 0, with one unpaired electron and 60% of the atoms' spin on one P, it has 3 Si at 1.83 Å, where P had 3 Si at 2.25 Å, and lies 0.4 Å off the site.", "These further numbers aren't settled. Another state at a charge of 0 isn't counted, since a carrier has a wide orbital, which in so small a cell gains too much by exchange with itself. If it is counted, then by HSE06's own states, at +1, 0 and −1, (0/−1) lies 0.26 eV above the valence-band top. The energy of so spread a hole depends on the cell. At its one k-point, the perfect crystal's highest filled level lies 0.23 eV below the valence-band top, and the hole gains up to 0.12 eV by exchange with itself.", "The remaining notes are on the crystal's structure and ground state.", "At its size, the gap in r²SCAN is typically 20 to 40% too narrow, by our tests, and can be under half the real one."]}, "run_times": {"this_property": ["Our DFT code, r²SCAN single point (18 atoms, 36 k-points): 31 s on 4 vCPUs (AMD EPYC).", "Our DFT code, HSE06 single point with band energies (18 atoms, 45 k-points, bands at 5 k-points): 3.4 min on 32 vCPUs (AMD EPYC).", "Our DFT code, r²SCAN single point with band energies (18 atoms, 60 k-points, bands at 4 k-points): 13 s on 16 vCPUs (AMD EPYC).", "Our DFT code, r²SCAN DFPT Γ-point phonons, permittivity and Born charges with their ground state (18 atoms, 80 k-points, further k-points of its own for the field's response): 3.3 min on 16 vCPUs (AMD EPYC).", "pydefect, finite-size charge corrections, 14 runs: 2 to 3 s each on 4 vCPUs, summing to 36 s.", "Its runs, timed or not, include those on the perfect crystal, and the semilocal search for the defect's structures."]}}